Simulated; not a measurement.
{"material": "amorphous La₀.₉Hf₀.₁O₁.₅₅ on InAlAs₂", "family": "amorphous insulators on silicon, germanium and other cubic channels", "design": {"channel": "InAlAs2", "host": "La", "guest": "Hf", "share": 0.1, "nitrogen": 0}, "what": "one periodic stack of amorphous La₀.₉Hf₀.₁O₁.₅₅ and InAlAs₂(001), with two interfaces", "formula": "Al24Hf5In24La44As40O88", "method": "A stack is periodic, with two abrupt interfaces on InAlAs₂(001), and has no native oxide, interlayer, hydrogen or fixed charge. Both of the channel's faces end in Al and In. The insulator has just enough extra anions to take the electrons of the faces' cut bonds. The channel is an unstrained, ordered cell of eight atoms, and not a random alloy. The insulator was melted and quenched between the faces by the learned potential PET-MAD, with every mass set to 25 u, under restraints that keep the channel whole, its back bonds free of anions, the anions apart and the film unpolarised. Then r²SCAN relaxed it for up to about eight steps at one k-point, with the channel's inner planes held, and lined up the two sides by the potentials at their atoms. The insulator's edges are medians over 6 cells of the glass alone, which PET-MAD quenched and r²SCAN relaxed. They are from PBE0 with 1/ε∞ of exact exchange, in one snapshot of PET-MAD's zero-point and 300 K vibrations. The channel's edges are HSE06's at r²SCAN's lattice, with the valence edge raised as spin–orbit coupling raises r²SCAN's. The code is our DFT code, but for the channel's lattice and spin–orbit shift and the glass's ε∞, which are VASP's.", "check_against_measurements": {"summary": "This method failed its check, against internal photoemission from one group on 12 channels and photoemission from seven groups on silicon. Between channels, a change in the insulator's conduction edge over the channel's valence edge was 0.68 eV off (root mean square), where 0.5 was allowed and predicting no change gives 0.70. A change of insulator was 0.69 eV off for electrons, against 0.64, and 0.87 for holes, against 0.92. Without silica, both were about twice as far off as predicting no change. Against internal photoemission, the conduction edges of insulators other than silica lay 0.5 eV too low on silicon, on average, and 0.5 eV too high on germanium. Barriers for holes were 0.7 eV too high on average, and Al₂O₃'s and HfO₂'s on silicon 0.9 to 2.3 eV too high. Nine of the alloy channels weren't compared, SiGe among them. The channel's gap, which the barrier for electrons subtracts, is unchecked, as are the density, the permittivity and the bonds.", "properties": {}}, "caveats": ["The potential feels no long-range field, and it sets where the ions near the interface end up, and so the interface's dipole. Melting eight pairs again in r²SCAN moved their mean barriers by up to 0.7 eV, and the standard errors leave that out.", "A stack has a gap if r²SCAN gives it over 0.3 eV at its one k-point. The others are averaged in, and the mean is unsound if they are the majority.", "By our own rule, a cell is partly crystallised if its cations' strongest Bragg peak is over half a perfect crystal's. Glassy ones have 0.15 to 0.4 of it, and some lie between.", "The hybrid's gaps of these glasses can miss those of real films by about 2 eV either way. Silica's is 9.9 eV against a measured 8.9 (Afanas'ev and Stesmans, 2000)."], "this_stack": {"electron_barrier_ev": 1.72, "hole_barrier_ev": 2.076, "r2scan_gap_at_one_k_point_ev": 2.074}, "mean_of_all_stacks": {"electron_barrier_ev": 1.807, "hole_barrier_ev": 1.991, "percent_with_a_gap": 100.0}, "partly_crystallised": false, "strongest_bragg_peak_of_the_cations": 0.473, "mean_atom_of_the_channel_faces": {"bonds_to_insulator_anions": 2.0, "bonds_to_insulator_cations": 0.0, "bonds_along_the_face": 0.0, "share_with_under_four_bonds": 0.0}, "largest_force_left_ev_angstrom": 0.096, "quench_ps": 13.8, "structure_from_learned_potential": {"lattice_angstrom": [[11.771, 0.0, 0.0], [0.0, 11.771, 0.0], [0.0, 0.0, 33.795]], "sites_fractional": [["Al", 0.0505, 0.0052, 0.4397], ["In", 0.2473, 0.2331, 0.4298], ["Al", 0.0447, 0.5134, 0.4388], ["In", 0.2446, 0.7361, 0.4331], ["Al", 0.5392, 0.0149, 0.4356], ["In", 0.7441, 0.2438, 0.4383], ["Al", 0.5385, 0.517, 0.4362], ["In", 0.7402, 0.7384, 0.4382], ["As", 0.1231, 0.3766, 0.3903], ["As", 0.4057, 0.1281, 0.3919], ["As", 0.1266, 0.8749, 0.3895], ["As", 0.4029, 0.6306, 0.3935], ["As", 0.6264, 0.3762, 0.3911], ["As", 0.9022, 0.1267, 0.3998], ["As", 0.6263, 0.8737, 0.3908], ["As", 0.9009, 0.6295, 0.3985], ["Al", 0.0011, 0.2522, 0.3493], ["In", 0.2604, 0.0065, 0.3481], ["Al", 0.0022, 0.7532, 0.3488], ["In", 0.26, 0.5067, 0.3488], ["Al", 0.5067, 0.2569, 0.3472], ["In", 0.7616, 0.0087, 0.3502], ["Al", 0.5048, 0.7558, 0.3475], ["In", 0.7617, 0.5086, 0.3498], ["As", 0.1142, 0.125, 0.3048], ["As", 0.3858, 0.375, 0.3048], ["As", 0.1142, 0.625, 0.3048], ["As", 0.3858, 0.875, 0.3048], ["As", 0.6142, 0.125, 0.3048], ["As", 0.8858, 0.375, 0.3048], ["As", 0.6142, 0.625, 0.3048], ["As", 0.8858, 0.875, 0.3048], ["Al", 0.0, 0.0, 0.2612], ["In", 0.25, 0.25, 0.2612], ["Al", 0.0, 0.5, 0.2612], ["In", 0.25, 0.75, 0.2612], ["Al", 0.5, 0.0, 0.2612], ["In", 0.75, 0.25, 0.2612], ["Al", 0.5, 0.5, 0.2612], ["In", 0.75, 0.75, 0.2612], ["As", 0.1142, 0.375, 0.2177], ["As", 0.3858, 0.125, 0.2177], ["As", 0.1142, 0.875, 0.2177], ["As", 0.3858, 0.625, 0.2177], ["As", 0.6142, 0.375, 0.2177], ["As", 0.8858, 0.125, 0.2177], ["As", 0.6142, 0.875, 0.2177], ["As", 0.8858, 0.625, 0.2177], ["Al", 0.0, 0.25, 0.1742], ["In", 0.25, 0.0, 0.1742], ["Al", 0.0, 0.75, 0.1742], ["In", 0.25, 0.5, 0.1742], ["Al", 0.5, 0.25, 0.1742], ["In", 0.75, 0.0, 0.1742], ["Al", 0.5, 0.75, 0.1742], ["In", 0.75, 0.5, 0.1742], ["As", 0.1142, 0.125, 0.1306], ["As", 0.3858, 0.375, 0.1306], ["As", 0.1142, 0.625, 0.1306], ["As", 0.3858, 0.875, 0.1306], ["As", 0.6142, 0.125, 0.1306], ["As", 0.8858, 0.375, 0.1306], ["As", 0.6142, 0.625, 0.1306], ["As", 0.8858, 0.875, 0.1306], ["Al", 0.9994, 0.9989, 0.0874], ["In", 0.2495, 0.247, 0.0869], ["Al", 0.9966, 0.5031, 0.0873], ["In", 0.2474, 0.7517, 0.0855], ["Al", 0.5, 0.9999, 0.0867], ["In", 0.747, 0.2516, 0.0856], ["Al", 0.4955, 0.5028, 0.0869], ["In", 0.7489, 0.7543, 0.0862], ["As", 0.113, 0.3802, 0.0449], ["As", 0.3659, 0.1009, 0.0433], ["As", 0.0991, 0.8684, 0.0416], ["As", 0.3954, 0.6416, 0.04], ["As", 0.59, 0.3614, 0.0429], ["As", 0.8896, 0.1245, 0.0426], ["As", 0.6264, 0.8919, 0.0416], ["As", 0.8814, 0.6232, 0.0404], ["Al", 0.0258, 0.2291, 0.0021], ["In", 0.2149, 0.9979, 0.994], ["Al", 0.9687, 0.7728, 0.9937], ["In", 0.2727, 0.4895, 0.0063], ["Al", 0.4488, 0.2402, 0.9996], ["In", 0.777, 0.9949, 0.9934], ["Al", 0.5321, 0.7646, 0.9948], ["In", 0.7062, 0.5183, 0.0095], ["O", 0.3042, 0.2625, 0.7234], ["O", 0.1897, 0.5111, 0.9513], ["O", 0.0011, 0.3532, 0.8079], ["La", 0.4047, 0.4982, 0.8489], ["O", 0.4443, 0.8772, 0.5524], ["O", 0.9911, 0.9186, 0.4752], ["O", 0.3, 0.3308, 0.8763], ["La", 0.0762, 0.7638, 0.5179], ["O", 0.7374, 0.1311, 0.7856], ["La", 0.0412, 0.6827, 0.6879], ["O", 0.2746, 0.7953, 0.4901], ["La", 0.6535, 0.6144, 0.9134], ["Hf", 0.047, 0.0245, 0.5716], ["O", 0.9714, 0.0988, 0.619], ["O", 0.7299, 0.1306, 0.6378], ["O", 0.7095, 0.8208, 0.4928], ["Hf", 0.4542, 0.2606, 0.7467], ["O", 0.1429, 0.4403, 0.649], ["O", 0.8556, 0.5926, 0.9037], ["La", 0.5933, 0.9987, 0.7617], ["O", 0.708, 0.8779, 0.6298], ["La", 0.5945, 0.2644, 0.6577], ["La", 0.303, 0.4994, 0.5121], ["O", 0.7902, 0.2897, 0.8756], ["O", 0.7464, 0.4544, 0.9535], ["O", 0.473, 0.3785, 0.7951], ["La", 0.5388, 0.5061, 0.5854], ["O", 0.9356, 0.8967, 0.556], ["La", 0.1486, 0.9759, 0.8684], ["La", 0.8471, 0.7563, 0.5971], ["O", 0.4295, 0.1307, 0.5396], ["O", 0.4409, 0.3843, 0.6298], ["O", 0.096, 0.0076, 0.804], ["O", 0.7108, 0.0748, 0.5511], ["O", 0.2264, 0.2387, 0.8027], ["O", 0.7179, 0.3229, 0.4941], ["La", 0.5034, 0.2654, 0.4953], ["La", 0.8833, 0.4764, 0.8459], ["Hf", 0.1361, 0.3329, 0.8438], ["La", 0.3028, 0.9982, 0.5136], ["La", 0.5476, 0.0068, 0.9214], ["O", 0.9794, 0.4307, 0.4747], ["O", 0.8736, 0.371, 0.6733], ["O", 0.1474, 0.1028, 0.4589], ["O", 0.2259, 0.6947, 0.6674], ["Hf", 0.7831, 0.5013, 0.6474], ["O", 0.7051, 0.5602, 0.6949], ["La", 0.7067, 0.7435, 0.811], ["La", 0.1039, 0.6829, 0.8047], ["O", 0.7364, 0.0789, 0.9395], ["La", 0.3623, 0.0518, 0.6705], ["O", 0.9738, 0.2937, 0.9592], ["O", 0.0303, 0.5333, 0.7441], ["O", 0.7522, 0.4402, 0.7946], ["O", 0.6337, 0.6075, 0.4604], ["O", 0.0312, 0.7002, 0.9543], ["La", 0.3289, 0.2476, 0.5854], ["La", 0.1955, 0.4151, 0.7544], ["Hf", 0.4198, 0.7973, 0.8379], ["O", 0.2102, 0.9182, 0.9394], ["O", 0.6173, 0.6513, 0.9802], ["O", 0.9228, 0.5919, 0.6347], ["O", 0.5112, 0.1697, 0.9601], ["La", 0.0639, 0.2638, 0.6594], ["O", 0.453, 0.4472, 0.4688], ["La", 0.5473, 0.5455, 0.7488], ["O", 0.0419, 0.4132, 0.8887], ["La", 0.3139, 0.775, 0.7286], ["O", 0.5507, 0.1764, 0.8759], ["O", 0.4414, 0.3765, 0.546], ["O", 0.1863, 0.3846, 0.5554], ["La", 0.5017, 0.7706, 0.4978], ["O", 0.3727, 0.9546, 0.8644], ["La", 0.5689, 0.9996, 0.5901], ["O", 0.571, 0.4494, 0.8871], ["O", 0.3021, 0.9748, 0.7303], ["La", 0.082, 0.2658, 0.5116], ["La", 0.9117, 0.7886, 0.8956], ["La", 0.8144, 0.9874, 0.5026], ["O", 0.9337, 0.632, 0.5441], ["O", 0.5193, 0.1335, 0.7115], ["O", 0.9467, 0.9864, 0.8753], ["O", 0.1716, 0.8996, 0.5626], ["O", 0.1739, 0.1288, 0.5522], ["O", 0.5498, 0.3684, 0.717], ["La", 0.586, 0.7437, 0.6602], ["La", 0.8964, 0.3943, 0.7419], ["O", 0.2024, 0.4882, 0.8212], ["La", 0.8978, 0.013, 0.7874], ["O", 0.6998, 0.3856, 0.6118], ["O", 0.3474, 0.5437, 0.7324], ["O", 0.4416, 0.8849, 0.6413], ["O", 0.9473, 0.8304, 0.6524], ["La", 0.2264, 0.7241, 0.9278], ["O", 0.1865, 0.639, 0.5604], ["O", 0.3541, 0.342, 0.9824], ["O", 0.6374, 0.1073, 0.4571], ["O", 0.7142, 0.7765, 0.8777], ["O", 0.6959, 0.624, 0.6123], ["O", 0.3793, 0.6858, 0.8822], ["O", 0.2752, 0.2965, 0.4858], ["O", 0.1177, 0.7612, 0.7448], ["O", 0.7611, 0.8876, 0.7683], ["O", 0.8717, 0.8605, 0.9698], ["La", 0.8133, 0.2147, 0.5815], ["O", 0.5248, 0.6465, 0.8183], ["O", 0.9493, 0.1224, 0.5352], ["O", 0.4454, 0.631, 0.6298], ["O", 0.5548, 0.8797, 0.8139], ["O", 0.4552, 0.9485, 0.4698], ["O", 0.0633, 0.285, 0.7263], ["O", 0.4347, 0.6323, 0.5429], ["O", 0.1383, 0.1537, 0.9807], ["La", 0.6552, 0.2747, 0.8209], ["La", 0.9159, 0.1632, 0.9048], ["La", 0.8567, 0.9957, 0.6663], ["La", 0.3224, 0.5076, 0.6642], ["La", 0.3261, 0.7605, 0.5917], ["La", 0.8306, 0.483, 0.511], ["O", 0.9637, 0.0521, 0.7257], ["O", 0.2992, 0.7662, 0.8009], ["La", 0.9658, 0.4988, 0.949], ["La", 0.1582, 0.1032, 0.7501], ["O", 0.4757, 0.1425, 0.6234], ["O", 0.91, 0.6814, 0.827], ["La", 0.2019, 0.3093, 0.9358], ["O", 0.1429, 0.6048, 0.461], ["O", 0.1137, 0.1862, 0.8814], ["O", 0.4915, 0.8479, 0.9553], ["O", 0.4935, 0.1489, 0.7918], ["O", 0.2222, 0.1634, 0.6428], ["La", 0.0598, 0.5098, 0.5867], ["O", 0.5197, 0.7366, 0.7261], ["La", 0.3762, 0.1587, 0.8448], ["O", 0.9279, 0.3747, 0.5566], ["O", 0.1147, 0.7759, 0.8735], ["La", 0.6412, 0.3, 0.926]]}, "structure_after_r2scan": {"lattice_angstrom": [[11.771, 0.0, 0.0], [0.0, 11.771, 0.0], [0.0, 0.0, 33.795]], "sites_fractional": [["Al", 0.0408, 0.0019, 0.4389], ["In", 0.2428, 0.2277, 0.4301], ["Al", 0.0385, 0.51, 0.4375], ["In", 0.2375, 0.7341, 0.4335], ["Al", 0.5328, 0.0133, 0.4346], ["In", 0.7378, 0.2416, 0.4381], ["Al", 0.5325, 0.5127, 0.4356], ["In", 0.7331, 0.735, 0.4392], ["As", 0.1222, 0.3738, 0.3899], ["As", 0.402, 0.1277, 0.391], ["As", 0.1225, 0.8733, 0.3892], ["As", 0.3988, 0.6314, 0.3936], ["As", 0.6238, 0.3748, 0.3903], ["As", 0.898, 0.1281, 0.3988], ["As", 0.6237, 0.8715, 0.3907], ["As", 0.8961, 0.6302, 0.3981], ["Al", 0.0002, 0.2517, 0.3493], ["In", 0.2583, 0.0041, 0.3485], ["Al", 0.0002, 0.7519, 0.3489], ["In", 0.2591, 0.5054, 0.3493], ["Al", 0.5052, 0.2561, 0.3472], ["In", 0.7597, 0.0067, 0.3508], ["Al", 0.5032, 0.7547, 0.3477], ["In", 0.7602, 0.507, 0.3501], ["As", 0.1142, 0.125, 0.3048], ["As", 0.3858, 0.375, 0.3048], ["As", 0.1142, 0.625, 0.3048], ["As", 0.3858, 0.875, 0.3048], ["As", 0.6142, 0.125, 0.3048], ["As", 0.8858, 0.375, 0.3048], ["As", 0.6142, 0.625, 0.3048], ["As", 0.8858, 0.875, 0.3048], ["Al", 0.0, 0.0, 0.2612], ["In", 0.25, 0.25, 0.2612], ["Al", 0.0, 0.5, 0.2612], ["In", 0.25, 0.75, 0.2612], ["Al", 0.5, 0.0, 0.2612], ["In", 0.75, 0.25, 0.2612], ["Al", 0.5, 0.5, 0.2612], ["In", 0.75, 0.75, 0.2612], ["As", 0.1142, 0.375, 0.2177], ["As", 0.3858, 0.125, 0.2177], ["As", 0.1142, 0.875, 0.2177], ["As", 0.3858, 0.625, 0.2177], ["As", 0.6142, 0.375, 0.2177], ["As", 0.8858, 0.125, 0.2177], ["As", 0.6142, 0.875, 0.2177], ["As", 0.8858, 0.625, 0.2177], ["Al", 0.0, 0.25, 0.1742], ["In", 0.25, 0.0, 0.1742], ["Al", 0.0, 0.75, 0.1742], ["In", 0.25, 0.5, 0.1742], ["Al", 0.5, 0.25, 0.1742], ["In", 0.75, 0.0, 0.1742], ["Al", 0.5, 0.75, 0.1742], ["In", 0.75, 0.5, 0.1742], ["As", 0.1142, 0.125, 0.1306], ["As", 0.3858, 0.375, 0.1306], ["As", 0.1142, 0.625, 0.1306], ["As", 0.3858, 0.875, 0.1306], ["As", 0.6142, 0.125, 0.1306], ["As", 0.8858, 0.375, 0.1306], ["As", 0.6142, 0.625, 0.1306], ["As", 0.8858, 0.875, 0.1306], ["Al", 0.9984, 0.9992, 0.087], ["In", 0.2496, 0.2474, 0.0871], ["Al", 0.9968, 0.5028, 0.0869], ["In", 0.246, 0.7525, 0.0853], ["Al", 0.498, 0.0008, 0.0865], ["In", 0.744, 0.2547, 0.0859], ["Al", 0.4941, 0.5036, 0.0867], ["In", 0.7482, 0.7536, 0.0865], ["As", 0.1164, 0.3813, 0.0451], ["As", 0.3617, 0.0987, 0.0432], ["As", 0.0926, 0.8638, 0.0415], ["As", 0.3964, 0.6441, 0.0401], ["As", 0.5816, 0.3571, 0.0442], ["As", 0.8891, 0.129, 0.0436], ["As", 0.6245, 0.8919, 0.0422], ["As", 0.8742, 0.6183, 0.041], ["Al", 0.0262, 0.2319, 0.0029], ["In", 0.2072, 0.9973, 0.9945], ["Al", 0.955, 0.7681, 0.9946], ["In", 0.2756, 0.4903, 0.0052], ["Al", 0.4446, 0.236, 0.9988], ["In", 0.7744, 0.9984, 0.9959], ["Al", 0.5382, 0.7605, 0.9952], ["In", 0.7002, 0.5091, 0.0089], ["O", 0.2767, 0.2651, 0.7228], ["O", 0.1899, 0.5183, 0.9515], ["O", 0.9753, 0.367, 0.8088], ["La", 0.3798, 0.509, 0.8469], ["O", 0.4348, 0.8768, 0.5523], ["O", 0.9781, 0.915, 0.4735], ["O", 0.279, 0.3408, 0.8758], ["La", 0.0658, 0.762, 0.5187], ["O", 0.7144, 0.1396, 0.782], ["La", 0.0288, 0.6866, 0.6892], ["O", 0.2665, 0.7935, 0.4899], ["La", 0.5972, 0.6564, 0.9098], ["Hf", 0.0373, 0.0237, 0.5722], ["O", 0.9584, 0.0979, 0.619], ["O", 0.7114, 0.1286, 0.6374], ["O", 0.7, 0.8172, 0.4934], ["Hf", 0.4262, 0.2699, 0.7459], ["O", 0.1473, 0.4239, 0.6456], ["O", 0.8049, 0.6022, 0.904], ["La", 0.5659, 0.0087, 0.7601], ["O", 0.6962, 0.8766, 0.6289], ["La", 0.5772, 0.2657, 0.6578], ["La", 0.2969, 0.4955, 0.5111], ["O", 0.7627, 0.3017, 0.875], ["O", 0.7522, 0.4209, 0.959], ["O", 0.4585, 0.3856, 0.7944], ["La", 0.5294, 0.5064, 0.5864], ["O", 0.9265, 0.8942, 0.5566], ["La", 0.1215, 0.9832, 0.8714], ["La", 0.8366, 0.7524, 0.5985], ["O", 0.4206, 0.1283, 0.5412], ["O", 0.4307, 0.3831, 0.6284], ["O", 0.0708, 0.0071, 0.8052], ["O", 0.6981, 0.0812, 0.5502], ["O", 0.2008, 0.2454, 0.8037], ["O", 0.7102, 0.3208, 0.4933], ["La", 0.4976, 0.2603, 0.4971], ["La", 0.8481, 0.4863, 0.846], ["Hf", 0.1095, 0.3429, 0.8447], ["La", 0.2933, 0.999, 0.514], ["La", 0.566, 0.0064, 0.9189], ["O", 0.972, 0.4253, 0.4723], ["O", 0.8721, 0.3565, 0.6673], ["O", 0.1397, 0.098, 0.4579], ["O", 0.2148, 0.6891, 0.6703], ["Hf", 0.7796, 0.492, 0.6475], ["O", 0.7207, 0.5213, 0.701], ["La", 0.684, 0.7624, 0.811], ["La", 0.0799, 0.6906, 0.807], ["O", 0.7365, 0.0773, 0.9412], ["La", 0.3461, 0.0466, 0.6708], ["O", 0.9781, 0.2982, 0.9599], ["O", 0.005, 0.5354, 0.7407], ["O", 0.7211, 0.4467, 0.7922], ["O", 0.6275, 0.6032, 0.4597], ["O", 0.0081, 0.6959, 0.9536], ["La", 0.3153, 0.2486, 0.5862], ["La", 0.167, 0.4205, 0.7557], ["Hf", 0.397, 0.8068, 0.8393], ["O", 0.1978, 0.9142, 0.9409], ["O", 0.6131, 0.6403, 0.98], ["O", 0.9165, 0.5877, 0.6351], ["O", 0.511, 0.1675, 0.9599], ["La", 0.0564, 0.257, 0.6623], ["O", 0.4449, 0.4398, 0.4665], ["La", 0.5499, 0.5383, 0.7513], ["O", 0.0123, 0.4246, 0.8885], ["La", 0.3024, 0.7636, 0.7318], ["O", 0.5348, 0.1762, 0.8753], ["O", 0.4338, 0.3764, 0.5456], ["O", 0.1775, 0.3836, 0.5524], ["La", 0.492, 0.7716, 0.4983], ["O", 0.3355, 0.9597, 0.8606], ["La", 0.5577, 0.0046, 0.5902], ["O", 0.5349, 0.471, 0.8907], ["O", 0.294, 0.9718, 0.7324], ["La", 0.0725, 0.2623, 0.5111], ["La", 0.8833, 0.7951, 0.8975], ["La", 0.8042, 0.9852, 0.504], ["O", 0.9232, 0.6299, 0.544], ["O", 0.4973, 0.1458, 0.7117], ["O", 0.9244, 0.9964, 0.88], ["O", 0.1618, 0.8978, 0.5619], ["O", 0.1635, 0.1276, 0.5522], ["O", 0.5074, 0.3824, 0.7128], ["La", 0.5696, 0.7487, 0.6601], ["La", 0.8708, 0.3977, 0.7396], ["O", 0.1766, 0.4975, 0.8227], ["La", 0.8757, 0.0202, 0.7851], ["O", 0.6899, 0.3833, 0.6108], ["O", 0.3229, 0.5459, 0.7366], ["O", 0.4308, 0.8837, 0.6415], ["O", 0.9332, 0.8303, 0.6523], ["La", 0.2016, 0.7218, 0.9273], ["O", 0.1758, 0.6378, 0.5602], ["O", 0.3558, 0.3425, 0.9804], ["O", 0.6333, 0.1039, 0.4556], ["O", 0.683, 0.8174, 0.879], ["O", 0.6852, 0.621, 0.6181], ["O", 0.3715, 0.6965, 0.8857], ["O", 0.2728, 0.2844, 0.4862], ["O", 0.1045, 0.762, 0.7467], ["O", 0.7357, 0.8981, 0.7645], ["O", 0.8603, 0.8605, 0.9722], ["La", 0.8055, 0.2156, 0.5828], ["O", 0.5178, 0.6566, 0.824], ["O", 0.9406, 0.1189, 0.5352], ["O", 0.4334, 0.6292, 0.6301], ["O", 0.524, 0.8901, 0.8115], ["O", 0.4458, 0.9498, 0.4685], ["O", 0.0396, 0.284, 0.7292], ["O", 0.4262, 0.6311, 0.5421], ["O", 0.1366, 0.1544, 0.9812], ["La", 0.6327, 0.275, 0.8199], ["La", 0.8948, 0.178, 0.9067], ["La", 0.8416, 0.9965, 0.6658], ["La", 0.3183, 0.502, 0.668], ["La", 0.3153, 0.7575, 0.5911], ["La", 0.8241, 0.4792, 0.5102], ["O", 0.9519, 0.0492, 0.7255], ["O", 0.2825, 0.7509, 0.8039], ["La", 0.9335, 0.4994, 0.9473], ["La", 0.1443, 0.0996, 0.7525], ["O", 0.4594, 0.1421, 0.6248], ["O", 0.8791, 0.6938, 0.8282], ["La", 0.1894, 0.3183, 0.9365], ["O", 0.1369, 0.6011, 0.4598], ["O", 0.0933, 0.1964, 0.8826], ["O", 0.5154, 0.832, 0.951], ["O", 0.4653, 0.1573, 0.7915], ["O", 0.2074, 0.1464, 0.6408], ["La", 0.0535, 0.5043, 0.5869], ["O", 0.515, 0.7222, 0.7263], ["La", 0.3537, 0.1639, 0.8463], ["O", 0.9225, 0.371, 0.5555], ["O", 0.0873, 0.7812, 0.874], ["La", 0.611, 0.3201, 0.9249]]}, "definitions": "The barrier for holes is the channel's valence edge less the insulator's, and that for electrons is the insulator's conduction edge less the channel's. By our own rule, the glass's valence edge passes over one filled level for every 20 anions, which in oxides usually puts it 0.2 to 0.7 eV under the highest, and with nitrogen can put it further. Its conduction edge passes over up to as many empty levels that are spread over fewer than ten atoms.", "run_times": ["r²SCAN and HSE06 on the channel's crystal in our DFT code (8 atoms): 322 s on 16 vCPUs (Intel Xeon).", "melt, quench and vibrations of the glass with PET-MAD, 6 runs (92 atoms): 702 to 2,034 s each on 4 vCPUs (AMD EPYC, Intel Xeon).", "r²SCAN relaxation of the glass in our DFT code, 6 runs (92 atoms): 170 to 773 s each on 16 vCPUs (AMD EPYC, Intel Xeon).", "levels of the glass in our DFT code, once with HSE06 and twice with dielectric-dependent PBE0, 6 runs (92 atoms): 469 to 843 s each on 16 vCPUs (AMD EPYC, Intel Xeon).", "melt and quench of the insulator on the channel with PET-MAD, 10 runs (225 atoms): 493 to 1,191 s each on 16 vCPUs (AMD EPYC, Intel Xeon).", "r²SCAN relaxation of the stack in our DFT code, 10 runs (225 atoms): 322 to 785 s each on 16 vCPUs (AMD EPYC, Intel Xeon)."]}